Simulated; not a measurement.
{"formula": "ZrGeSe3S", "space_group": "Cmc2_1", "property": "lattice thermal conductivity", "of": {"temperature_K": 600}, "method": {"name": "the phonons' Boltzmann equation with three-phonon, four-phonon and isotope scattering, and wave-like tunnelling between branches, on forces from r²SCAN+rVV10", "program": "The DFT code, phono3py 4.13 and FourPhonon 1.3, with our own scripts for the force constants", "known_error": "In our test of r²SCAN+rVV10 near 300 K on 14 crystals of layers or chains, and none of molecules, it was typically a factor of 1.4 from the measured value, and mostly too high."}, "notes": ["Se and S are ordered here on sites with like surroundings, over which a real sample may mix them at random. The conductivity is the ordered model's. Scattering by disorder is left out, so the disordered alloy's may be several times lower, above all where it mixes unlike masses.", "The conductivity is a mean over directions, for the perfect lattice as it is at 0 K, whether or not that survives to this temperature.", "The force constants were fitted to the forces in 118 randomly displaced supercells, with Born charges found by perturbation theory with r²SCAN.", "Across weak bonds the value is the least sure: in three layered crystals, other random supercells moved it by 11 to 24%, and the ratio of the best direction to the worst by up to 37%.", "The strongest bonds set the cubic forces' share, which says little of a loosely held atom.", "The carriers' medians are weighted by the heat that each mode carries, and that of the free path needn't be the product of the other two. These medians follow whichever modes still carry the heat, so more scattering can raise them.", "The carriers' speed along a direction is only its part that way, and the figures that name no direction are of the mean.", "Branches are counted from the lowest at each wavevector.", "The phonons' mesh has 850 wavevectors, and a listed mode's share of the heat is that of all its equivalent wavevectors together. The modes nearest Γ also stand for the longer waves that the mesh misses, so their shares, and those of the lowest frequencies, depend on the mesh.", "Tunnelling between branches is in the conductivity, and is left out of the shares of the heat and of the medians.", "An element's sites are numbered in the order in which the structure lists them.", "Wavevectors q are in the reciprocal axes of the conventional cell."], "caution": "The crystal's structure or ground state is in some doubt; see the notes after the results.", "structure": {"cell": {"a": 3.7, "b": 14.892, "c": 10.46}, "sites": [["Zr", "4a", 0, 0.1506, 0], ["Ge", "4a", 0, 0.2769, 0.2042], ["Se", "4a", 0, 0.1158, 0.7324], ["Se", "4a", 0, 0.2228, 0.4255], ["Se", "4a", 0, 0.4842, 0.4804], ["S", "4a", 0, 0.4042, 0.6603]], "relaxed_in": "r²SCAN+rVV10", "starting_structure": "a calculated one from the Open Quantum Materials Database"}, "values": {"conductivity_W_per_m_K": 3.5, "conductivity_by_axis_W_per_m_K": {"a": 7.8, "b": 0.69, "c": 2.0}, "isotopically_pure_conductivity_W_per_m_K": 3.5, "conductivity_in_100_nm_grains_W_per_m_K": 2.5, "conductivity_by_axis_within_one_100_nm_grain_W_per_m_K": {"a": 5.8, "b": 0.39, "c": 1.4}, "frequency_below_which_heat_is_carried_in_100_nm_grains_cm-1": {"50%": 57, "90%": 118}, "percent_of_heat_by_the_lowest_three_branches_in_100_nm_grains": 50, "lattice_thermal_diffusivity_mm2_per_s": 2.1, "isochoric_heat_capacity_MJ_per_m3_K": 1.69, "heat_carriers": {"median_free_path_nm": 23, "median_speed_km_per_s": 2.1, "median_lifetime_ps": 10, "percent_of_heat_capacity_that_carries_half_the_heat": 2.0}, "heat_carriers_along_the_best_direction": {"median_speed_km_per_s": 2.0, "median_lifetime_ps": 9.2, "percent_of_heat_capacity_that_carries_half_the_heat": 2.1}, "heat_carriers_along_the_worst_direction": {"median_speed_km_per_s": 1.2, "median_lifetime_ps": 39, "percent_of_heat_capacity_that_carries_half_the_heat": 0.1}, "frequency_below_which_heat_is_carried_cm-1": {"50%": 50, "90%": 107}, "percent_of_heat_by_frequency_cm-1": {"0 to 20": 12, "20 to 40": 29, "40 to 60": 22, "60 to 80": 14, "80 to 100": 11, "100 to 120": 5, "120 to 140": 2, "140 to 160": 2, "over 160": 3}, "percent_of_heat_by_branch": {"1": 18, "2": 20, "3": 22, "4": 8, "5": 6, "6": 5, "7 to 36": 21}, "modes_that_carry_the_most_heat": [{"branch": 3, "at": "q = (1/17, 1/5, 0)", "equivalent_wavevectors": 4, "frequency_cm-1": 28, "speed_km_per_s": 4.5, "lifetime_ps": 40, "percent_of_heat": 2.6}, {"branch": 3, "at": "q = (1/17, 0, 0)", "equivalent_wavevectors": 2, "frequency_cm-1": 26, "speed_km_per_s": 4.8, "lifetime_ps": 54, "percent_of_heat": 2.4}, {"branch": 3, "at": "q = (1/17, 1/5, 1/5)", "equivalent_wavevectors": 8, "frequency_cm-1": 34, "speed_km_per_s": 3.9, "lifetime_ps": 24, "percent_of_heat": 2.2}, {"branch": 3, "at": "q = (1/17, 0, 1/5)", "equivalent_wavevectors": 4, "frequency_cm-1": 33, "speed_km_per_s": 4.1, "lifetime_ps": 33, "percent_of_heat": 2.0}, {"branch": 2, "at": "q = (1/17, 0, 0)", "equivalent_wavevectors": 2, "frequency_cm-1": 12, "speed_km_per_s": 2.3, "lifetime_ps": 150, "percent_of_heat": 1.5}, {"branch": 2, "at": "q = (0, 0, 1/5)", "equivalent_wavevectors": 2, "frequency_cm-1": 15, "speed_km_per_s": 2.3, "lifetime_ps": 110, "percent_of_heat": 1.4}, {"branch": 3, "at": "q = (0, 1/5, 0)", "equivalent_wavevectors": 2, "frequency_cm-1": 11, "speed_km_per_s": 2.5, "lifetime_ps": 150, "percent_of_heat": 1.4}, {"branch": 4, "at": "q = (2/17, 1/5, 1/5)", "equivalent_wavevectors": 8, "frequency_cm-1": 55, "speed_km_per_s": 4.0, "lifetime_ps": 15, "percent_of_heat": 1.2}], "heat_capacity_weighted_anharmonic_linewidth_percent_of_frequency": 2.1, "cubic_forces_at_classical_thermal_displacements_percent_of_harmonic": 24, "four_phonon_percent_of_heat_carrying_phonons_scattering": 11, "tunnelling_percent_of_conductivity": 3}, "ground_state": {"method": "r²SCAN+rVV10", "program": "dft", "energy_above_hull_meV_per_atom": 52, "magnetic_order": "none"}, "notes_on_the_results": {"notes": ["The conductivity would be 14% higher without four-phonon scattering, and 7% lower in the relaxation-time approximation.", "Our own correction for the longest sound waves, which phono3py's mesh samples poorly, gives 9% of the conductivity.", "The grains' walls are taken to scatter every phonon. The conductivity in grains includes 0.11 W/(m K) of tunnelling, which was calculated again with the walls' scattering added to the modes' widths. The values by axis within one grain include tunnelling.", "Tunnelling isn't calculated again for the mean values without four-phonon scattering and with one isotope of each element, but is held at 0.11 W/(m K).", "By the fitted force constants, the lowest optical mode at Γ is 45 cm⁻¹, with 53% of its kinetic energy on Se (22% on Se3 and 16% on Se1), 23% on Ge and 14% on S; and the lowest mode of the waves that double the cell, at q = (0, 0, 1/2), is 27 cm⁻¹, with 56% of its kinetic energy on Se (25% on Se3 and 19% on Se1), 18% on Zr, 15% on Ge and 10% on S. Under 40 cm⁻¹ the fit can be off by tens of cm⁻¹, and can hide a weak instability. A mode can be low because its atoms are heavy, so these shares needn't show which atom is held most loosely.", "A separate calculation of its harmonic spectrum, by frozen waves, found no imaginary mode at its own wavevectors.", "The remaining notes are on the crystal's structure and ground state.", "At its size, the gap in r²SCAN+rVV10 is typically 20 to 40% too narrow, by our tests, and can be under half the real one."]}, "run_times": {"this_property": ["Drawing of randomly displaced supercells: 1 s on 4 vCPUs (Intel Xeon).", "r²SCAN+rVV10 single point, 122 runs: from 6 s (36 atoms, 2×2×2 k-mesh) to 69 s (60 atoms, 2×2×2 k-mesh) on 16 vCPUs, summing to 38 min.", "r²SCAN DFPT permittivity and Born charges with their ground state (12 atoms, 96 k-points, 324-point k-mesh for the density and further k-points of its own for the field's response): 1.8 min on 16 vCPUs (AMD EPYC).", "phono3py and FourPhonon, phonon Boltzmann transport with three-phonon scattering and randomly sampled four-phonon processes, after a fit of force constants to given forces (12 atoms, 850 three-phonon q-points): 5.5 min on 16 vCPUs (AMD EPYC).", "Together these used 12 vCPU-hours."]}}